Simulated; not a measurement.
{"material": "Hf0.5Zr0.5O2 with Mg on 3.12% of the cation sites and compensating vacancies on 1.56% of the O sites, as a (001) film at -2% biaxial strain", "series": ["Hf0.5Zr0.5O2 with 1 X on cation sites and 1 anion vacancy, in a cell of 32 formula units, as a (001) film at -2% strain: the element X changes", "Hf0.5Zr0.5O2 with 1 Mg on cation sites and 1 anion vacancy, in a cell of 32 formula units, as a (001) film: the strain changes", "Fluorite oxides with 1 Mg on cation sites and 1 anion vacancy, in a cell of 32 formula units, as a (001) film at -2% strain: the host changes", "Hf0.5Zr0.5O2 with n Mg on cation sites and n anion vacancies, in a cell of 32 formula units, as a (001) film at -2% strain: the number n changes"], "method": "Plane-wave PAW DFT in our DFT code, with static nuclei, in a neutral periodic cell of 32 formula units, Zr16Hf15MgO63. Structures were searched with the learned potential PET-MAD, which also proposed the steps, and relaxed on r²SCAN+rVV10's forces at the k-point (¼, ¼, ¼). Values in r²SCAN, PBEsol and LDA are each relaxed again in that functional, on its own lattice, and HSE06's are single points on the r²SCAN+rVV10 structures. Energies, gaps and charges are taken on four k-points that include Γ, after a search for lower electronic states, which also tries spin in the main method, and in the others if the gap is narrow. A gap is between the last filled and the first empty level there, a defect's included. The smooth cutoff is centred at 570 eV, or 510 eV in HSE06. The film is a bulk cell with no surfaces, whose plane is held at this strain from the same composition's stress-free polar phase (positive is tensile). It can stretch and shear out of that plane. The polar phase's long axis is a, its polar and spacer layers alternate along b, and its polar axis is c. Space groups are those of the pure oxides. The starting state was tested for a plateau by relaxing its atoms further, towards 0.001 eV/Å, and then its cell if they moved, and any fall of over 0.5 meV per formula unit was kept. The reversed states and any minimum on a route weren't tested so. The cations are in one fixed quasi-random arrangement. Coordinations are Hoppe's effective ones, with their weighted bond lengths. The dopants' and vacancies' sites aren't searched again in the reversed state, so it can differ in energy. Uniform reversal is a climbing elastic band on which the rows of anions along c are held in step, as is the ions' net shift along a and b. The atoms are otherwise free. A barrier is its top over the starting state. That top wasn't tested for a second unstable direction, so a lower way may lie beside it. The polarisation is half the charge that a reversal moves along c, by Berry phases. Those phases, and the images' and the reversed state's energies, are at (¼, ¼, ¼). The steepest slope is the field along c at which the band's own path would run downhill throughout. Nothing is relaxed in a field, so it only estimates the intrinsic coercive field. Real films switch by nuclei and moving walls, at lower fields. The free path holds no atoms, and its barrier depends on the cell's size. It was searched with PET-MAD, on which its way between the saddles rests. The other methods have only the saddle that is highest in the main one.", "known_errors": ["The checks against measurements give mean differences, for r²SCAN+rVV10 unless another method is named. Our marks were set beforehand. A value's is in brackets, and changes between compositions or stresses have to be within 50% of their size, with 80% going the right way.", "The polarisation by the tetragonal route, against spontaneous ones inferred from Y-doped HfO2 films: 12% off on 3 values (mark 20%). This met our marks.", "That polarisation, against √3 times the remanent one of (111) HfO2 films with Ce, Y or Zr: 2.1 times as large on 5 values (mark 20%); the changes are 46% off; 2 of 2 go the right way. This missed our marks. A remanent value counts only the part of a film that is polar and switches.", "The steepest slope of a uniform reversal's energy against its polarisation, on the route where it's least, against the coercive fields along c of (111) HfO2 films with Ce, Y or Zr: 7.7 times as large on 5 values (mark 50%). This missed our marks. Films switch by nuclei and moving walls.", "Barriers have no measured values. Other dopants weren't checked, nor the effects of vacancies or strain.", "VASP's r²SCAN+rVV10 differs by 4% on 22 barriers (of 74 meV per formula unit on average).", "In undoped crystals, on 24 barriers (of 106 meV per formula unit on average), the differences from the RPA are 5% for r²SCAN+rVV10, 7% for r²SCAN, 5% for PBEsol, 9% for LDA and 12% for HSE06.", "The free path is searched twice, the second time harder, and the lower sound one is kept. ", "Our DFT code warns that the Berry phases' mesh is coarse, but 2×2×4 k-points changed 15 polarisations by 0.3% at most.", "Another quasi-random arrangement of the dopants changed 48 uniform barriers by 11% on average, and 37 meV per formula unit at most."], "doubts": ["Some of these results are doubtful; see the notes after them."], "starting_state": {"r²SCAN+rVV10": {"a_b_c_A": [5.137, 4.937, 5.142], "angles_deg": [89.9, 90.2, 90.0], "volume_per_cation_site_A3": 32.6, "by_element": {"Mg": {"coordination": 5.6, "bond_A": 2.093, "bader_charge_e": 1.76}, "Hf": {"coordination": 6.7, "bond_A": 2.112, "bader_charge_e": 2.72}, "Zr": {"coordination": 6.7, "bond_A": 2.127, "bader_charge_e": 2.68}, "O": {"coordination": 3.4, "bond_A": 2.118, "bader_charge_e": -1.36}}, "mean_anion_shifts_from_fluorite_A": {"tetragonal_along_a": 0.328, "polar_along_c": 0.287, "antipolar_along_c": 0.286}, "mean_stress_in_the_plane_GPa": -9.8}, "gap_eV": {"r²SCAN+rVV10": 4.16, "HSE06": 5.31}}, "uniform_reversal": {"by the tetragonal structure": {"motion": "The threefold oxygens go back through their fluorite sites, and the same layers end polar.", "barrier_meV_per_formula_unit": {"r²SCAN+rVV10": 51.4, "r²SCAN": 52.6, "PBEsol": 47.3, "LDA": 42.1, "HSE06": 47.5}, "polarisation_uC_per_cm2": {"r²SCAN+rVV10": 55.5, "r²SCAN": 54.3, "PBEsol": 55.9, "LDA": 56.8}, "steepest_slope_as_a_field_there_and_back_MV_per_cm": {"r²SCAN+rVV10": [11.8, 10.6], "r²SCAN": [11.7, 10.6], "PBEsol": [11.0, 10.1], "LDA": [10.3, 9.4]}, "reversed_state's_energy_meV_per_formula_unit": {"r²SCAN+rVV10": 12.8, "r²SCAN": 12.5, "PBEsol": 11.5, "LDA": 11.9}, "r²SCAN+rVV10": {"tetragonal_minimum": "yes", "anions'_mean_travel_against_the_cations_A": 0.565, "effective_charge_of_an_anion_over_that_travel_e": -2.03, "images": {"charge_switched_uC_per_cm2": [0.0, 6.9, 14.1, 21.6, 30.1, 41.0, 53.7, 68.6, 82.4, 89.3, 96.7, 104.1, 111.0], "energy_meV_per_formula_unit": [0.0, 7.3, 23.8, 39.2, 45.3, 38.7, 31.0, 41.2, 51.3, 47.6, 35.5, 20.1, 12.8], "largest_force_left_eV_per_A": 0.03}}, "top": {"r²SCAN+rVV10": {"a_b_c_A": [5.137, 4.937, 5.133], "angles_deg": [90.2, 90.0, 90.0], "volume_per_cation_site_A3": 32.54, "by_element": {"Mg": {"coordination": 5.6, "bond_A": 2.089, "bader_charge_e": 1.77}, "Hf": {"coordination": 6.5, "bond_A": 2.11, "bader_charge_e": 2.73}, "Zr": {"coordination": 6.6, "bond_A": 2.129, "bader_charge_e": 2.69}, "O": {"coordination": 3.3, "bond_A": 2.12, "bader_charge_e": -1.36}}, "mean_anion_shifts_from_fluorite_A": {"tetragonal_along_a": 0.266, "polar_along_c": -0.124, "antipolar_along_c": -0.1}, "mean_stress_in_the_plane_GPa": -10.1}, "gap_eV": {"r²SCAN+rVV10": 4.46, "HSE06": 5.6}}}, "with the layers changing roles": {"motion": "The spacer layers turn polar as the polar ones turn into spacers. Halfway is the Pbcn structure, or the tetragonal one where the antipolar shift vanishes.", "barrier_meV_per_formula_unit": {"r²SCAN+rVV10": 63.1, "r²SCAN": 62.0, "PBEsol": 58.2, "LDA": 55.4, "HSE06": 58.3}, "polarisation_uC_per_cm2": {"r²SCAN+rVV10": 56.5, "r²SCAN": 54.9, "PBEsol": 56.3, "LDA": 57.4}, "steepest_slope_as_a_field_there_and_back_MV_per_cm": {"r²SCAN+rVV10": [11.8, 10.4], "r²SCAN": [11.9, 10.1], "PBEsol": [11.1, 9.6], "LDA": [10.2, 9.1]}, "reversed_state's_energy_meV_per_formula_unit": {"r²SCAN+rVV10": 24.9, "r²SCAN": 24.4, "PBEsol": 24.7, "LDA": 26.7}, "antipolar_shift_near_halfway_A": {"r²SCAN+rVV10": 0.0, "r²SCAN": 0.0, "PBEsol": 0.0, "LDA": 0.0}, "r²SCAN+rVV10": {"anions'_mean_travel_against_the_cations_A": 0.574, "effective_charge_of_an_anion_over_that_travel_e": -2.03, "images": {"charge_switched_uC_per_cm2": [0.0, 10.5, 21.4, 31.4, 40.9, 48.7, 53.3, 60.8, 68.6, 77.4, 85.4, 101.0, 113.0], "energy_meV_per_formula_unit": [0.0, 15.2, 39.2, 46.4, 41.1, 34.9, 33.4, 36.1, 45.4, 57.8, 63.0, 41.8, 24.9], "largest_force_left_eV_per_A": 0.04}}, "top": {"r²SCAN+rVV10": {"a_b_c_A": [5.137, 4.937, 5.14], "angles_deg": [90.3, 89.0, 90.0], "volume_per_cation_site_A3": 32.58, "by_element": {"Mg": {"coordination": 5.5, "bond_A": 2.092, "bader_charge_e": 1.77}, "Hf": {"coordination": 6.4, "bond_A": 2.105, "bader_charge_e": 2.73}, "Zr": {"coordination": 6.5, "bond_A": 2.127, "bader_charge_e": 2.69}, "O": {"coordination": 3.3, "bond_A": 2.116, "bader_charge_e": -1.36}}, "mean_anion_shifts_from_fluorite_A": {"tetragonal_along_a": 0.275, "polar_along_c": -0.137, "antipolar_along_c": 0.115}, "mean_stress_in_the_plane_GPa": -10.8}, "gap_eV": {"r²SCAN+rVV10": 4.35, "HSE06": 5.49}}}, "across the cation planes": {"motion": "The threefold oxygens go on through a plane of cations, by the Pbcm structure. That moves charge the opposite way to the other two routes.", "barrier_meV_per_formula_unit": {"r²SCAN+rVV10": 128.9, "r²SCAN": 138.6, "PBEsol": 127.7, "LDA": 127.1, "HSE06": 149.4}, "polarisation_uC_per_cm2": {"r²SCAN+rVV10": 65.1, "r²SCAN": 65.8, "PBEsol": 65.1, "LDA": 66.1}, "steepest_slope_as_a_field_there_and_back_MV_per_cm": {"r²SCAN+rVV10": [17.5, 17.6], "r²SCAN": [17.9, 18.3], "PBEsol": [18.1, 18.3], "LDA": [19.3, 19.4]}, "reversed_state's_energy_meV_per_formula_unit": {"r²SCAN+rVV10": 0.8, "r²SCAN": 0.8, "PBEsol": 0.6, "LDA": 0.6}, "r²SCAN+rVV10": {"anions'_mean_travel_against_the_cations_A": 0.69, "effective_charge_of_an_anion_over_that_travel_e": -1.95, "images": {"charge_switched_uC_per_cm2": [0.0, 8.0, 17.5, 31.0, 50.2, 70.0, 86.5, 100.7, 113.0, 122.6, 130.1], "energy_meV_per_formula_unit": [0.0, 8.4, 33.3, 80.7, 122.5, 128.9, 117.1, 77.8, 34.2, 8.6, 0.8], "largest_force_left_eV_per_A": 0.06}}, "top": {"r²SCAN+rVV10": {"a_b_c_A": [5.137, 4.937, 5.114], "volume_per_cation_site_A3": 32.43, "by_element": {"Mg": {"coordination": 5.0, "bond_A": 2.013, "bader_charge_e": 1.76}, "Hf": {"coordination": 6.4, "bond_A": 2.113, "bader_charge_e": 2.71}, "Zr": {"coordination": 6.3, "bond_A": 2.122, "bader_charge_e": 2.67}, "O": {"coordination": 3.2, "bond_A": 2.107, "bader_charge_e": -1.35}}, "mean_anion_shifts_from_fluorite_A": {"tetragonal_along_a": 0.375, "polar_along_c": 0.653, "antipolar_along_c": 0.65}, "mean_stress_in_the_plane_GPa": -5.2}, "gap_eV": {"r²SCAN+rVV10": 3.89, "HSE06": 5.05}}}}, "easiest_uniform_route": {"r²SCAN+rVV10": "by the tetragonal structure", "r²SCAN": "by the tetragonal structure", "PBEsol": "by the tetragonal structure", "LDA": "by the tetragonal structure", "HSE06": "by the tetragonal structure"}, "lowest_free_path_found": {"search": "PET-MAD relaxed 14 paths, towards 3 reversed states. The one that was kept, by its r²SCAN+rVV10 top, began as the route across the cation planes, taken by single rows of oxygen. It has 8 high summits in PET-MAD, of which r²SCAN+rVV10 refined 1.", "barrier_meV_per_formula_unit": {"r²SCAN+rVV10": 29.3, "r²SCAN": 29.9, "PBEsol": 28.3, "LDA": 30.4, "HSE06": 32.5}, "PET-MAD": {"deepest_well_on_the_way_under_both_polar_states_meV_per_formula_unit": 40}, "r²SCAN+rVV10": {"barrier_eV_per_cell": 0.94, "barrier_over_the_lowest_uniform_one": 0.57, "rows_of_oxygen_at_the_top": {"under a fifth of the way": 0, "on their way": 1, "over four fifths of the way": 7}}, "top": {"r²SCAN+rVV10": {"a_b_c_A": [5.137, 4.937, 5.15], "angles_deg": [91.5, 90.0, 90.0], "volume_per_cation_site_A3": 32.64, "by_element": {"Mg": {"coordination": 5.5, "bond_A": 2.072, "bader_charge_e": 1.76}, "Hf": {"coordination": 6.6, "bond_A": 2.107, "bader_charge_e": 2.72}, "Zr": {"coordination": 6.6, "bond_A": 2.127, "bader_charge_e": 2.68}, "O": {"coordination": 3.4, "bond_A": 2.112, "bader_charge_e": -1.35}}, "mean_anion_shifts_from_fluorite_A": {"tetragonal_along_a": 0.296, "polar_along_c": 0.907, "antipolar_along_c": 0.902}, "mean_stress_in_the_plane_GPa": -9.1}, "gap_eV": {"r²SCAN+rVV10": 4.19, "HSE06": 5.37}}}, "changes": {"from": "Hf0.5Zr0.5O2 with Mg on 3.12% of the cation sites and compensating vacancies on 1.56% of the O sites, as a (001) film at 0% biaxial strain", "the barrier to uniform reversal by the tetragonal structure, in meV per formula unit": {"r²SCAN+rVV10": 0.1, "r²SCAN": 2.3, "PBEsol": -1.6, "LDA": -3.8, "HSE06": -1.1, "methods_agree_on_the_sign": "no"}, "the barrier to uniform reversal with the layers changing roles, in meV per formula unit": {"r²SCAN+rVV10": 11.9, "r²SCAN": 11.8, "PBEsol": 10.6, "LDA": 3.0, "HSE06": 10.1, "methods_agree_on_the_sign": "yes"}, "the barrier to uniform reversal across the cation planes, in meV per formula unit": {"r²SCAN+rVV10": -17.0, "r²SCAN": -18.6, "PBEsol": -20.6, "LDA": -19.1, "HSE06": -23.9, "methods_agree_on_the_sign": "yes"}, "the barrier on the lowest free path found, in meV per formula unit": {"r²SCAN+rVV10": -3.1, "r²SCAN": -2.8, "PBEsol": -1.5, "LDA": -2.1, "HSE06": -1.9, "methods_agree_on_the_sign": "too close to tell", "note": "The other case's record lists a doubt on this."}, "the polarisation that reverses by the tetragonal structure, in μC/cm²": {"r²SCAN+rVV10": 5.8, "r²SCAN": 6.3, "PBEsol": 5.6, "LDA": 4.6, "methods_agree_on_the_sign": "yes"}, "the polarisation that reverses across the cation planes, in μC/cm²": {"r²SCAN+rVV10": -1.2, "r²SCAN": -1.7, "PBEsol": -0.9, "LDA": 0.1, "methods_agree_on_the_sign": "too close to tell"}}, "r²SCAN+rVV10_structure_at_the_top_by_the_tetragonal_structure": {"cell_A": [[10.273, 0.0, 0.0], [0.0, 9.874, 0.0], [0.001, -0.04, 10.266]], "fractional_positions": {"Mg": "0.9963 0.0170 0.0411", "Hf": "0.9896 0.0060 0.5298; 0.0095 0.2364 0.7841; 0.9946 0.4939 0.5186; 0.0106 0.7533 0.2732; 0.2366 0.2451 0.5306; 0.2451 0.7492 0.5254; 0.5042 0.2486 0.2762; 0.5078 0.2525 0.7775; 0.4893 0.5088 0.0334; 0.4904 0.5039 0.5247; 0.5077 0.7464 0.2816; 0.7433 0.0127 0.7655; 0.7469 0.2411 0.0241; 0.7423 0.2509 0.5203; 0.7399 0.7446 0.0336", "Zr": "0.0065 0.2419 0.2755; 0.9901 0.5078 0.0283; 0.0164 0.7346 0.7608; 0.2535 0.0024 0.2719; 0.2577 0.0066 0.7827; 0.2402 0.2460 0.0273; 0.2527 0.5054 0.2771; 0.2627 0.5055 0.7813; 0.2359 0.7540 0.0268; 0.4942 0.0066 0.0283; 0.4881 0.0093 0.5257; 0.5143 0.7476 0.7777; 0.7571 0.0013 0.2677; 0.7547 0.5025 0.2767; 0.7592 0.5042 0.7746; 0.7509 0.7500 0.5261", "O": "0.1441 0.1270 0.1567; 0.1030 0.1137 0.4031; 0.1382 0.1094 0.6512; 0.1098 0.1113 0.9049; 0.0873 0.3680 0.1320; 0.1546 0.3652 0.3865; 0.0804 0.3505 0.6279; 0.1650 0.3536 0.8717; 0.1385 0.6215 0.1472; 0.1041 0.6177 0.3969; 0.1464 0.6132 0.6473; 0.1110 0.6086 0.8958; 0.0958 0.8719 0.1358; 0.1635 0.8582 0.3766; 0.0911 0.8550 0.6167; 0.1458 0.8585 0.8721; 0.3929 0.1377 0.1480; 0.3519 0.1381 0.3984; 0.3883 0.1403 0.6501; 0.3601 0.1395 0.8992; 0.3367 0.3950 0.1272; 0.4073 0.3930 0.3761; 0.3345 0.3937 0.6252; 0.4161 0.3964 0.8798; 0.3890 0.6406 0.1515; 0.3565 0.6359 0.3982; 0.3981 0.6381 0.6483; 0.3603 0.6410 0.9006; 0.3426 0.8939 0.1244; 0.4102 0.8908 0.3797; 0.3403 0.8919 0.6296; 0.4124 0.8927 0.8775; 0.6418 0.1156 0.1442; 0.6033 0.1170 0.3936; 0.6371 0.1279 0.6435; 0.6054 0.1161 0.8938; 0.5875 0.3591 0.1273; 0.6520 0.3648 0.3825; 0.5878 0.3715 0.6344; 0.6682 0.3550 0.8748; 0.6365 0.6157 0.1541; 0.6065 0.6196 0.4049; 0.6487 0.6269 0.6530; 0.6106 0.6144 0.9040; 0.5918 0.8615 0.1329; 0.6620 0.8605 0.3794; 0.5991 0.8763 0.6352; 0.6763 0.8624 0.8818; 0.8870 0.1426 0.1517; 0.8534 0.1265 0.4017; 0.8859 0.1342 0.6490; 0.8593 0.1124 0.8971; 0.8333 0.3964 0.1213; 0.9012 0.3807 0.3793; 0.8341 0.3917 0.6235; 0.9133 0.3886 0.8780; 0.8885 0.6380 0.1510; 0.8556 0.6286 0.3992; 0.8985 0.6249 0.6424; 0.8640 0.6552 0.8945; 0.8451 0.8912 0.1193; 0.9069 0.8812 0.3906; 0.8548 0.8773 0.6617"}}, "notes_on_the_results": {"doubts": ["In PET-MAD the free path passes through a structure 40 meV per formula unit below both polar states. The barrier that is given counts from the start, and the climb out of that structure is larger."]}, "run_times": ["tighter r²SCAN+rVV10 relaxations of the phases in our DFT code, 6 runs (95 atoms): 40 to 122 s each on 8 vCPUs (AMD EPYC, Intel Xeon).", "one route's r²SCAN+rVV10 relaxations and elastic bands in our DFT code, with starts and steps from PET-MAD, 3 runs (95 atoms): 1,154 to 2,060 s each on 8 vCPUs (Intel Xeon).", "a search for paths with PET-MAD, and its r²SCAN+rVV10 saddles in our DFT code, 2 runs (95 atoms): 1,620 to 1,872 s each on 16 vCPUs (Intel Xeon).", "r²SCAN+rVV10 single points in our DFT code, with a search for lower electronic states and Bader charges (95 atoms): 3,169 s on 8 vCPUs (Intel Xeon).", "the phases, bands and saddle relaxed again in r²SCAN, in our DFT code, with steps from PET-MAD (95 atoms): 4,025 s on 8 vCPUs (Intel Xeon).", "tighter r²SCAN relaxations of the phases in our DFT code (95 atoms): 366 s on 8 vCPUs (Intel Xeon).", "r²SCAN single points in our DFT code, with a search for lower electronic states (95 atoms): 1,118 s on 8 vCPUs (Intel Xeon).", "the phases, bands and saddle relaxed again in PBEsol, in our DFT code, with steps from PET-MAD (95 atoms): 3,794 s on 8 vCPUs (Intel Xeon).", "tighter PBEsol relaxations of the phases in our DFT code (95 atoms): 377 s on 8 vCPUs (Intel Xeon).", "PBEsol single points in our DFT code, with a search for lower electronic states (95 atoms): 266 s on 8 vCPUs (Intel Xeon).", "the phases, bands and saddle relaxed again in LDA, in our DFT code, with steps from PET-MAD (95 atoms): 3,047 s on 8 vCPUs (Intel Xeon).", "tighter LDA relaxations of the phases in our DFT code (95 atoms): 186 s on 8 vCPUs (Intel Xeon).", "LDA single points in our DFT code, with a search for lower electronic states (95 atoms): 194 s on 8 vCPUs (AMD EPYC).", "HSE06 single points in our DFT code, with a search for lower electronic states (95 atoms): 2,817 s on 16 vCPUs (AMD EPYC).", "r²SCAN+rVV10 single points in our DFT code, with a search for lower electronic states and Berry phases (95 atoms): 3,507 s on 8 vCPUs (Intel Xeon).", "r²SCAN single points in our DFT code, with a search for lower electronic states and Berry phases (95 atoms): 2,673 s on 8 vCPUs (Intel Xeon).", "PBEsol single points in our DFT code, with a search for lower electronic states and Berry phases (95 atoms): 649 s on 8 vCPUs (Intel Xeon).", "LDA single points in our DFT code, with a search for lower electronic states and Berry phases (95 atoms): 620 s on 8 vCPUs (AMD EPYC)."]}